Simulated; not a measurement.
{"formula": "LaRhIn", "space_group": "C2/m", "property": "relaxed structure and formation energy", "method": {"name": "r²SCAN", "program": "dft", "known_error": "On alloys and other crystals with few anions or none in our tests, it missed measured formation enthalpies by 0.05 eV per atom and volumes by 1.5% on average. Its competing phases and elements may have used any of our builds. Put on one zero, their energies agreed within 0.13 meV per atom in nine of ten, but about one magnetic run in fifty ended in another state."}, "notes": ["A learned potential took the relaxation's first steps, and DFT finished it. No distortion of lower symmetry was looked for, except any that an order of spins or orbitals brings, so the crystal may be unstable against one.", "The hull is built from a list of measured and predicted phases of these elements, in the same method. Most of those were relaxed by a learned potential and then loosely by DFT, which in a few left the potential's cell as it was.", "In our tests the cohesive energies of 22 transition metals missed by 0.4 eV per atom on average, and a compound carries its elements' errors in proportion.", "The states at the Fermi level are averaged over about 0.1 eV.", "The formation energy is relative to double hcp La, fcc Rh and tetragonal In."], "structure": {"cell": {"a": 11.875, "b": 4.821, "c": 5.188, "beta": 103.43}, "sites": [["La", "4i", 0.1306, 0, 0.3196], ["Rh", "4i", 0.1963, 0, 0.8527], ["In", "4i", 0.4162, 0, 0.2002]], "relaxed_in": "r²SCAN", "before_relaxation": {"source": "a calculated one from the Alexandria database", "space_group": "C2/m", "cell": {"a": 11.868, "b": 4.802, "c": 5.251, "beta": 102.63}, "sites": [["La", "4i", 0.131, 0, 0.3149], ["Rh", "4i", 0.1996, 0, 0.848], ["In", "4i", 0.4174, 0, 0.2055]]}}, "values": {"formation_energy_eV_per_atom": -0.837, "energy_above_hull_meV_per_atom": 0, "cohesive_energy_eV_per_atom": 4.76, "band_gap_eV": 0.0, "states_at_fermi_level_per_eV_per_atom": 0.53, "unenhanced_sommerfeld_coefficient_mJ_per_K2_per_mol_of_atoms": 1.24, "density_g_per_cm3": 8.2, "volume_Å3_per_atom": 24.07, "magnetic_order": "none", "dimensions_of_bonding": 3, "is_polar": false, "nearest_neighbours_Å": {"La–Rh": 2.69, "Rh–In": 2.74}, "neighbours": {"La": "5 Rh (2 at 2.69 to 2.71 and 3 at 3.42 to 3.78 Å, the nearest two 147° apart), 7 In at 3.46 to 3.60 Å and 4 La (2 at 3.86 and 2 at 3.98 Å)", "Rh": "4 La (1 at 2.69, 1 at 2.71 and 2 at 3.42 Å), 3 In (2 at 2.74 and 1 at 2.81 Å) and 2 Rh at 2.98 Å", "In": "3 Rh (2 at 2.74 and 1 at 2.81 Å), 2 In at 3.19 and 3.28 Å and 7 La at 3.46 to 3.60 Å"}, "lowest_mixture_of_other_formulas": [{"formula": "LaRhIn2", "space_group": "Cmcm", "share_of_atoms": 0.667, "formation_energy_eV_per_atom": -0.772, "structure_is_from": "the Materials Project"}, {"formula": "LaRh", "space_group": "P6_3/mmc", "share_of_atoms": 0.333, "formation_energy_eV_per_atom": -0.812, "structure_is_from": "Alexandria"}], "energy_above_that_mixture_meV_per_atom": -52}, "notes_on_the_results": {"notes": ["Another structure of this formula, one built by analogy with a form of LuRhIn, in space group Pnma, lies 13 meV per atom above the crystal.", "No lower state came from starting with parallel or opposed spins."]}, "run_times": {"relaxation_and_ground_state": ["The learned potential PET-MAD, first guess at the structure, which DFT may not use (6 atoms): 13 s on 4 vCPUs (AMD EPYC).", "r²SCAN single point, 8 runs (6 atoms): from 10 s (240 k-points, light settings) to 27 s (243 k-points, spin-polarised, light settings) on 4 vCPUs (AMD EPYC), summing to 2.2 min.", "r²SCAN single point, 5 runs: from 7 s (6 atoms, 750 k-points) to 12 s (12 atoms, 120 k-points, spin-polarised, light settings) on 16 vCPUs (AMD EPYC), summing to 47 s.", "r²SCAN relaxation (6 atoms, 280 k-points, 7 steps): 14 s on 16 vCPUs (AMD EPYC).", "r²SCAN single point with band energies (6 atoms, 360 k-points, bands at 468 k-points): 13 s on 16 vCPUs (AMD EPYC).", "Together these used 29 vCPU-minutes."]}}